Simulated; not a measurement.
{"formula": "Y4Rh2Au", "space_group": "R-3m", "property": "optical response and colour of a metal", "method": {"name": "r²SCAN", "program": "dft", "known_error": "In our tests on 21 metals, its reflectance near 633 nm missed the measured one by 4 percentage points in the median, but by 19 to 28 in copper, TiN and AuAl₂, and in an earlier test by 38 in VN."}, "notes": ["The spectrum is that of independent particles, without local fields or spin–orbit coupling. The free electrons' damping isn't calculated, but taken as 0.1 eV. The transitions between bands are smeared by 0.1 eV, and their lifetimes, which would smooth peaks and dips, are left out.", "A reflectance is a flat surface's at normal incidence, and the colour is that of its mirror reflection in daylight. They and ε are means over polarisations. The film is free-standing and has that mean ε, and the sunlight is AM1.5G. The sphere is far smaller than the wavelength, and a value for a range is a mean over photon energy.", "The lowest plasmon is taken as the first energy at which ε₁ rises through zero with an ε₂ under 2, or under 5 if that zero is sharp. The strongest peak of energy loss can lie far higher. Over 8 eV ε₁ often grazes zero, so the plasmon can be many eV wide, and another zero could have counted. Its energy hasn't been tested against measurement."], "values": {"unscreened_plasma_energy_of_free_electrons_eV": 4.01, "least_unscreened_plasma_energy_over_polarisations_eV": 3.8, "polarisation_of_plasmon_and_onset": "none, as they are those of the mean ε", "lowest_plasmon_eV": 11.31, "interband_onset_eV": null, "reflectance_percent": {"450 nm": 39, "550 nm": 47, "633 nm": 57, "650 nm": 57}, "permittivity_at_633_nm": {"ε1": -4.8, "ε2": 15}, "interband_ε2": {"0.5 eV": 54, "0.75 eV": 37, "1 eV": 30, "1.25 eV": 21, "1.5 eV": 18, "2 eV": 13, "3 eV": 9.9, "5 eV": 9.2}, "plasmonic_quality_−ε1/ε2_at_633_nm": 0.33, "colour_CIELAB": {"L*": 75, "a*": 5, "b*": 10, "C*": 11}, "sunlight_absorbed_by_an_opaque_piece_percent": 44, "daylight_through_a_10_nm_film_percent": 38, "width_of_hyperbolic_range_eV": 0.0, "absorption_of_a_small_sphere_in_water_um2_per_um3": {"400 to 700 nm": 22, "700 to 1350 nm": 6.9}, "mean_interband_ε2_from_800_to_2500_nm": 31}, "structure": {"cell": {"a": 4.878, "c": 23.845}, "sites": [["Y", "6c", 0, 0, 0.1278], ["Y", "6c", 0, 0, 0.3786], ["Rh", "6c", 0, 0, 0.2504], ["Au", "3a", 0, 0, 0]], "relaxed_in": "r²SCAN", "starting_structure": "a calculated one from the Alexandria database"}, "ground_state": {"method": "r²SCAN", "program": "dft", "energy_above_hull_meV_per_atom": 64, "magnetic_order": "none"}, "notes_on_the_results": {"notes": ["The free electrons' plasma energy is 4.01 eV (4.1 across c and 3.8 along c). The mean ε₁ first rises through zero at 2.48 eV, but with an ε₂ of 9.6 that is too damped to count as a plasmon. The lowest zero that is sharp, or has little loss, is the plasmon at 11.31 eV.", "Up to 8 eV, the mean ε₂ of the transitions between bands has a local peak of 9.7 at 5.2 eV. It is already over 1 at 0.3 eV, the lowest energy that is looked at, so no onset is given. A clear window, in which it stays under 1 just above the plasmon, is looked for only where the plasmon lies under 5 eV.", "Between 0.5 and 5 eV, a small sphere of it in water absorbs with its most prominent peak at 4.12 eV, where its cross-section for each volume is 48 μm² per μm³ and ε is 0.24 + 6.7i for the polarisation that absorbs most. The sphere's plasmon needs ε₁ near −3.5 and a small ε₂.", "From 2.41 eV to 2.71 eV, ε₁ is negative for one polarisation and positive for another, and that is the widest of several such stretches. But to count as hyperbolic it has to be larger in size than ε₂ in both, and no such range is 0.05 eV wide. Within that stretch it comes nearest at 2.61 eV, where ε is 1.2 + 10i across c and −1.0 + 8.0i along c."]}, "run_times": {"this_property": ["r²SCAN single point with independent-particle optics (7 atoms, 392 k-points, 127 bands, k·p interpolation between the k-points): 63 s on 4 vCPUs (AMD EPYC)."]}}